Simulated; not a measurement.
{"material": "amorphous SiO₂/largely crystalline HfO₂ with an oxide layer of 75% Sn and 25% Ce", "family": "dipole layers between amorphous silica and largely crystalline hafnia", "design": {"dopant": "Sn", "codopant": "Ce", "share": 25}, "added_cations_1e14_per_cm2": {"Ce": 1.81, "Sn": 5.44}, "method": "Learned potentials made this structure. NEP89 quenched the two films, and PET-MAD relaxed them, and then, with every mass set to 25 u, melted the middle of the stack at 5000 K, held it at 3200 K for 4.5 ps, cooled it to 1400 K in 9 ps and then to 100 K, and relaxed it. r²SCAN at 500 eV (PAW, Γ point, dipole correction) then relaxed it for up to 12 steps, towards 0.12 eV/Å. Atoms tagged 0 stayed where the potentials put them, and those tagged 2 moved as one body. The undoped stacks' and crystalline oxides' values were calculated beforehand in the DFT code, with the same PAW files. A threshold shift is the vacuum step of a blank, which is the same stack with a layer of HfO₂, less this stack's.", "check_against_measurements": "This method missed its check: for six elements, differences between mean shifts were 0.32 V off, where 0.25 was allowed and predicting no change gives 0.44. That supports a large change's direction, and not its size. The other quantities are unchecked. No measured shift was compared for Ce. No measured shift was compared for Sn.", "limits": "There is no silicon channel, gate metal or fixed charge, and the layer was put at the interface by hand. The potentials have no explicit long-range electrostatics. PET-MAD's energies favour large dipoles more than r²SCAN's do, so it probably exaggerates differences between layers. The slab's free faces can set its gap. The melt's height is fixed by an assumed volume for each oxide, which the added thickness mostly repeats.", "note": "This is one small glass. Its step scatters from glass to glass by 0.6 to 1.2 V, depending on the layer, so only the mean of many is a prediction. A state's shares are as the DFT code divides it among the atoms, and another division would give other shares.", "zero_of_the_shifts": "The blank only adds HfO₂ to HfO₂, which should shift nothing, yet its vacuum step lies 0.26 ± 0.05 V from that of the stack with no layer, for an unknown cause. So the zero of these shifts is unsure by about that much, and those from the blank were mostly more negative than the measured ones. This layer's mean shift is negative from the blank and positive from the stack with no layer, so the calculation doesn't show which way it moves a threshold.", "threshold_shift_of_all_cells_V": {"mean": -0.17, "standard_error": 0.061, "cells": 120, "mean_from_the_stack_with_no_layer": 0.108}, "r2SCAN": {"vacuum_step_hafnia_less_silica_eV": -1.157, "slab_gap_eV": 1.886, "highest_filled_state_shares": {"Si": 0.0, "O": 0.95, "Hf": 0.04, "Sn": 0.0, "Ce": 0.01}, "lowest_empty_state_shares": {"Si": 0.0, "O": 0.04, "Hf": 0.0, "Sn": 0.0, "Ce": 0.96}, "threshold_shift_V": -0.386, "largest_force_left_eV_per_angstrom": 0.098, "dopants": {"Ce": {"effective_coordination_number": 5.02, "oxygen_bond_angstrom": 2.212, "share_of_its_oxygens_on_Si": 0.27, "share_of_its_oxygens_on_Hf": 0.73}, "Sn": {"effective_coordination_number": 4.8, "oxygen_bond_angstrom": 2.02, "share_of_its_oxygens_on_Si": 0.31, "share_of_its_oxygens_on_Hf": 0.73}}, "Si_O_Si_bridges": 42, "oxygens_on_one_Si": 12, "O_O_bonds": 0}, "structure_from_the_learned_potentials": {"cell_angstrom": [10.5, 10.5, 29.0], "elements": "Si O Si Si Si O O O O Si O O Si O O O O O Si O O Si O O Si Si O Si O Si O O O O Si O O Si O Si O O O Si Si O Si Si Si O Si O O O Si O O O O O O O O Si O O O O O Si O O Hf O Hf O O O O O O Hf O O O Hf Hf O Hf O O Hf Hf Hf O O Hf O Hf O O Hf Hf Hf O Hf O O O Hf O O Hf Hf Hf O O O O O O Hf O O Hf O O O O O O O O O O Hf O O Hf Hf O O O O O O O O O Sn Sn O Sn O O O Sn O O O Ce Sn O Ce Sn O O O", "tags": "000010011100010000011100110110011101101110000110110000111001101111001000221212122212212122222111211121122122221122122121122111222221111112111111111111111111111111111111", "positions_angstrom": [[8.664, 9.329, 6.132], [10.185, 8.838, 6.071], [7.684, 6.596, 5.985], [7.259, 2.282, 8.411], [8.833, 8.372, 11.117], [2.057, 10.131, 6.053], [5.978, 1.662, 7.617], [2.592, 5.129, 10.626], [3.536, 7.187, 11.804], [2.828, 2.41, 8.964], [9.453, 3.037, 5.138], [3.985, 9.291, 7.528], [4.941, 5.082, 6.158], [10.437, 0.094, 9.435], [10.035, 4.465, 7.387], [1.264, 8.725, 8.116], [8.048, 9.364, 7.652], [1.68, 3.224, 8.184], [7.469, 8.053, 8.451], [4.622, 1.289, 11.495], [3.565, 7.297, 9.271], [2.629, 8.522, 11.961], [6.226, 5.941, 5.642], [8.746, 0.332, 5.521], [5.301, 4.381, 9.073], [3.734, 6.246, 10.497], [8.416, 2.32, 7.295], [9.244, 0.73, 10.393], [4.228, 3.185, 9.119], [5.539, 1.998, 6.071], [4.389, 0.881, 5.801], [0.296, 4.764, 9.842], [7.688, 7.972, 10.038], [7.962, 1.387, 9.602], [3.386, 0.126, 6.842], [2.398, 2.163, 10.518], [2.296, 1.348, 12.994], [2.026, 5.938, 6.005], [4.406, 0.526, 14.988], [4.94, 10.209, 11.582], [6.779, 3.71, 9.026], [6.88, 1.986, 5.148], [7.811, 8.13, 5.383], [4.512, 8.522, 8.829], [0.859, 4.606, 8.301], [9.928, 1.796, 11.381], [3.274, 2.104, 11.893], [1.22, 8.806, 6.495], [1.084, 4.98, 11.255], [5.12, 5.414, 10.323], [9.922, 4.499, 5.758], [8.8, 5.603, 5.363], [1.813, 5.718, 7.606], [5.887, 7.891, 8.31], [8.532, 8.117, 18.392], [8.429, 9.31, 19.469], [6.244, 10.064, 12.523], [4.932, 5.23, 7.761], [3.539, 5.602, 5.54], [1.964, 9.155, 10.629], [1.67, 8.569, 13.268], [0.9, 5.006, 5.242], [4.877, 9.474, 10.144], [0.706, 9.154, 9.568], [9.7, 5.669, 14.846], [7.877, 3.897, 16.575], [4.967, 3.49, 5.847], [1.839, 7.519, 5.752], [10.183, 8.092, 10.222], [8.409, 1.913, 5.724], [7.998, 6.759, 7.599], [3.024, 1.074, 8.086], [6.195, 5.251, 22.336], [7.306, 3.501, 22.046], [5.194, 0.128, 19.484], [10.028, 10.499, 21.848], [1.988, 9.628, 16.542], [7.637, 1.752, 23.86], [2.783, 1.818, 16.953], [4.828, 1.748, 23.812], [10.027, 3.494, 21.844], [3.53, 10.498, 23.435], [1.148, 3.821, 12.46], [2.058, 10.498, 22.043], [7.308, 0.003, 22.046], [3.25, 7.919, 17.09], [0.943, 1.748, 22.325], [3.058, 4.108, 18.845], [0.945, 8.748, 22.328], [2.386, 8.749, 23.858], [2.385, 1.751, 23.851], [8.782, 3.498, 23.433], [0.944, 5.247, 22.326], [10.045, 3.447, 19.629], [0.207, 0.057, 17.931], [9.892, 7.248, 18.407], [6.195, 8.752, 22.334], [8.686, 7.643, 12.54], [1.032, 6.957, 19.415], [3.796, 3.949, 15.782], [4.779, 0.001, 21.852], [2.218, 0.492, 18.23], [9.652, 3.808, 15.673], [8.782, 0.001, 23.435], [7.639, 5.25, 23.862], [9.741, 10.307, 16.066], [10.08, 1.749, 23.804], [4.829, 5.25, 23.811], [2.057, 6.998, 22.044], [6.192, 1.752, 22.335], [3.621, 1.425, 19.534], [8.824, 1.658, 19.432], [3.531, 6.998, 23.436], [3.528, 3.498, 23.435], [9.943, 0.01, 19.803], [10.025, 6.997, 21.844], [4.828, 8.748, 23.808], [5.987, 0.866, 17.694], [2.386, 5.248, 23.857], [8.746, 9.99, 11.315], [6.092, 1.85, 20.184], [8.784, 6.999, 23.436], [7.638, 8.755, 23.862], [0.806, 1.704, 20.087], [4.587, 3.326, 19.748], [2.97, 7.451, 19.417], [4.777, 6.999, 21.851], [10.08, 5.247, 23.801], [4.777, 3.499, 21.852], [2.058, 3.5, 22.04], [10.08, 8.744, 23.804], [7.338, 7.082, 18.727], [0.794, 8.878, 20.187], [1.872, 6.349, 17.369], [2.341, 6.07, 14.425], [2.659, 9.95, 14.666], [6.282, 2.254, 15.088], [7.307, 7.002, 22.051], [4.747, 2.154, 16.371], [7.584, 2.263, 17.977], [8.226, 4.024, 19.043], [0.222, 3.755, 17.69], [8.886, 1.52, 16.618], [0.683, 5.149, 20.19], [5.602, 5.214, 20.072], [8.478, 8.81, 16.913], [3.724, 8.365, 15.251], [10.199, 8.311, 15.007], [1.248, 3.645, 15.345], [0.606, 6.865, 13.938], [2.129, 4.288, 17.131], [5.76, 8.789, 20.195], [4.864, 7.071, 19.75], [8.011, 10.056, 14.734], [4.872, 6.863, 17.716], [0.65, 6.317, 12.026], [2.681, 4.208, 14.036], [6.901, 6.456, 15.691], [5.604, 3.35, 17.914], [9.384, 2.743, 14.089], [8.136, 7.673, 14.73], [6.378, 0.508, 14.259], [0.57, 0.449, 14.621], [6.731, 5.423, 17.604], [0.314, 1.862, 13.12], [3.852, 3.42, 12.672], [3.777, 9.661, 18.293], [3.717, 9.617, 12.512]]}, "structure_after_r2SCAN": {"cell_angstrom": [10.5, 10.5, 29.0], "elements": "Si O Si Si Si O O O O Si O O Si O O O O O Si O O Si O O Si Si O Si O Si O O O O Si O O Si O Si O O O Si Si O Si Si Si O Si O O O Si O O O O O O O O Si O O O O O Si O O Hf O Hf O O O O O O Hf O O O Hf Hf O Hf O O Hf Hf Hf O O Hf O Hf O O Hf Hf Hf O Hf O O O Hf O O Hf Hf Hf O O O O O O Hf O O Hf O O O O O O O O O O Hf O O Hf Hf O O O O O O O O O Sn Sn O Sn O O O Sn O O O Ce Sn O Ce Sn O O O", "tags": "000010011100010000011100110110011101101110000110110000111001101111001000221212122212212122222111211121122122221122122121122111222221111112111111111111111111111111111111", "positions_angstrom": [[8.664, 9.329, 6.132], [10.185, 8.838, 6.071], [7.684, 6.596, 5.985], [7.259, 2.282, 8.411], [8.861, 8.406, 11.047], [2.057, 10.131, 6.053], [5.978, 1.662, 7.617], [2.534, 5.147, 10.519], [3.44, 7.198, 11.795], [2.824, 2.408, 8.962], [9.453, 3.037, 5.138], [3.985, 9.291, 7.528], [4.941, 5.082, 6.158], [10.405, 0.132, 9.363], [10.035, 4.465, 7.387], [1.264, 8.725, 8.116], [8.048, 9.364, 7.652], [1.68, 3.224, 8.184], [7.469, 8.053, 8.451], [4.555, 1.354, 11.589], [3.558, 7.309, 9.263], [2.509, 8.536, 11.921], [6.226, 5.941, 5.642], [8.746, 0.332, 5.521], [5.289, 4.385, 9.082], [3.691, 6.259, 10.484], [8.416, 2.32, 7.295], [9.225, 0.754, 10.338], [4.225, 3.18, 9.137], [5.539, 1.998, 6.071], [4.389, 0.881, 5.801], [0.205, 4.804, 9.778], [7.658, 7.974, 10.05], [7.904, 1.357, 9.587], [3.386, 0.126, 6.842], [2.361, 2.154, 10.498], [2.156, 1.454, 12.968], [2.026, 5.938, 6.005], [4.216, 0.672, 14.784], [4.823, 10.249, 11.547], [6.769, 3.712, 9.026], [6.88, 1.986, 5.148], [7.811, 8.13, 5.383], [4.512, 8.522, 8.829], [0.859, 4.606, 8.301], [9.9, 1.865, 11.26], [3.182, 2.183, 11.902], [1.22, 8.806, 6.495], [1.017, 5.074, 11.139], [5.081, 5.421, 10.334], [9.922, 4.499, 5.758], [8.8, 5.603, 5.363], [1.813, 5.718, 7.606], [5.887, 7.891, 8.31], [8.175, 8.296, 18.146], [8.108, 9.513, 19.198], [6.13, 10.058, 12.469], [4.932, 5.23, 7.761], [3.539, 5.602, 5.54], [1.923, 9.187, 10.564], [1.451, 8.716, 13.138], [0.9, 5.006, 5.242], [4.819, 9.54, 10.099], [0.68, 9.204, 9.516], [9.372, 5.854, 14.64], [7.576, 4.084, 16.315], [4.967, 3.49, 5.847], [1.839, 7.519, 5.752], [10.141, 8.123, 10.089], [8.409, 1.913, 5.724], [7.998, 6.759, 7.599], [3.024, 1.074, 8.086], [5.917, 5.467, 22.015], [7.028, 3.717, 21.724], [4.896, 0.331, 19.181], [9.75, 10.714, 21.527], [1.66, 9.737, 16.331], [7.359, 1.968, 23.538], [2.512, 1.868, 16.584], [4.55, 1.964, 23.49], [9.749, 3.71, 21.522], [3.252, 10.714, 23.113], [1.0, 3.936, 12.338], [1.78, 10.713, 21.721], [7.03, 0.219, 21.725], [2.92, 8.111, 16.843], [0.665, 1.964, 22.004], [2.753, 4.292, 18.528], [0.667, 8.964, 22.006], [2.108, 8.965, 23.536], [2.108, 1.967, 23.529], [8.504, 3.714, 23.111], [0.667, 5.463, 22.004], [9.74, 3.66, 19.347], [-0.097, 0.274, 17.661], [9.554, 7.463, 18.137], [5.918, 8.968, 22.013], [8.881, 7.663, 12.472], [0.71, 7.179, 19.143], [3.511, 4.204, 15.609], [4.501, 0.217, 21.53], [1.917, 0.689, 17.989], [9.349, 3.996, 15.426], [8.504, 0.216, 23.113], [7.361, 5.465, 23.54], [9.467, 10.471, 15.84], [9.802, 1.965, 23.483], [4.551, 5.466, 23.489], [1.779, 7.214, 21.722], [5.914, 1.967, 22.014], [3.331, 1.647, 19.232], [8.527, 1.879, 19.186], [3.253, 7.213, 23.114], [3.25, 3.714, 23.113], [9.62, 0.215, 19.505], [9.747, 7.213, 21.523], [4.551, 8.964, 23.486], [5.682, 1.064, 17.389], [2.108, 5.464, 23.535], [8.763, 10.012, 11.279], [5.808, 2.064, 19.858], [8.507, 7.215, 23.114], [7.361, 8.971, 23.54], [0.539, 1.899, 19.76], [4.277, 3.528, 19.453], [2.677, 7.624, 19.138], [4.5, 7.215, 21.53], [9.802, 5.462, 23.479], [4.5, 3.714, 21.531], [1.78, 3.716, 21.718], [9.803, 8.96, 23.482], [6.992, 7.251, 18.479], [0.511, 9.114, 19.869], [1.499, 6.574, 17.143], [1.918, 6.271, 14.364], [2.419, 10.159, 14.501], [5.967, 2.517, 14.803], [7.029, 7.218, 21.73], [4.442, 2.351, 16.115], [7.281, 2.462, 17.729], [7.938, 4.24, 18.764], [-0.093, 3.972, 17.399], [8.562, 1.694, 16.387], [0.387, 5.356, 19.879], [5.287, 5.413, 19.761], [8.059, 8.987, 16.668], [3.492, 8.567, 15.05], [9.871, 8.508, 14.892], [0.977, 3.766, 15.096], [0.202, 7.095, 13.689], [1.788, 4.571, 16.861], [5.462, 9.0, 19.875], [4.587, 7.278, 19.435], [7.793, 10.286, 14.524], [4.558, 7.028, 17.419], [0.693, 6.453, 11.854], [2.443, 4.474, 13.87], [6.566, 6.617, 15.403], [5.306, 3.543, 17.638], [9.128, 2.918, 13.836], [7.792, 7.914, 14.574], [6.162, 0.74, 14.083], [0.32, 0.61, 14.447], [6.386, 5.592, 17.312], [0.165, 2.056, 13.033], [3.673, 3.558, 12.625], [3.471, 9.856, 18.05], [3.58, 9.661, 12.437]]}, "run_times": ["melt and quench of 2 cells with the learned potential PET-MAD, 64 runs (168 atoms): 2,030 to 7,468 s each on 4 vCPUs (AMD EPYC, Intel Xeon).", "r²SCAN relaxation, 128 runs (168 atoms): 374 to 7,427 s each on 16 vCPUs (AMD EPYC, Intel Xeon).", "HSE06 single point, 3 runs (168 atoms): 549 to 1,929 s each on 16 vCPUs (AMD EPYC, Intel Xeon)."]}